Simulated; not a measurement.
{"formula": "YIrZn", "space_group": "Cmcm", "property": "Mössbauer parameters", "of": {"nucleus": "193Ir"}, "method": {"name": "r²SCAN", "program": "dft", "known_error": "These runs use's own PAW data, which differ from the ground state's."}, "notes": ["Spin–orbit coupling is left out, which can move the gradients at and beside Ir. In our tests it moved some heavy elements' by next to nothing, and Bi's in Bi₂Se₃ by over half.", "Where the asymmetry is near 1, the signs and Vzz's axis say little."], "caution": "The crystal's structure or ground state is in some doubt; see the notes after the results.", "structure": {"cell": {"a": 4.123, "b": 9.906, "c": 5.538}, "sites": [["Y", "4c", 0, 0.2885, 0.25], ["Ir", "4c", 0, 0.5853, 0.25], ["Zn", "4a", 0, 0, 0]], "relaxed_in": "r²SCAN", "starting_structure": "a calculated one from the Alexandria database"}, "values": {"sites": {"Ir": {"isomer_shift_mm_per_s": 1.16, "quadrupole_splitting_mm_per_s": 2.67, "Vzz_1e21_V_per_m2": 15.5, "asymmetry": 0.85, "Vzz_axis": "along b"}}}, "ground_state": {"method": "r²SCAN", "program": "dft", "energy_above_hull_meV_per_atom": 16, "magnetic_order": "none"}, "notes_on_the_results": {"notes": ["The parameters are for atoms at rest. Velocities are for the γ ray of 73 keV. The splitting has the sign of eQVzz, for the ground level's tabulated quadrupole moment Q of +751 mb (Stone, IAEA, INDC(NDS)-0833, 2021).", "By Löwdin's projections in the DFT code, Ir's d orbitals hold 8.36 electrons, and dxy + dx²−y² − (dxz + dyz)/2 − dz² is −0.05, with z along the axis of Vzz. These counts move charge from anions to cations, so they compare only between sites with like neighbours, and to about 0.03 electron. A positive imbalance makes Vzz more positive, but uneven p orbitals, which aren't counted, often outweigh it.", "The isomer shift is against Ir metal, from the density at the nucleus by a straight line that is fitted to the measured shifts of 7 sites. So few sites make the known error itself unsure, and five of them are complex ions, which we calculated in salts of our own choice.", "The remaining notes are on the crystal's structure and ground state.", "The crystal lies 16 meV per atom above another structure of this formula, one built by analogy with a form of YRhZn, in space group Pnma."]}, "run_times": {"this_property": ["r²SCAN single point with electric field gradients (6 atoms, 3,600 k-points): 1.7 min on 4 vCPUs (Intel Xeon).", "r²SCAN single point with electric field gradients on a coarser k-mesh as a check (6 atoms, 1,728 k-points): 32 s on 4 vCPUs (Intel Xeon).", "r²SCAN single point (6 atoms, 750 k-points): 35 s on 4 vCPUs (Intel Xeon).", "Together these used 11 vCPU-minutes."]}}